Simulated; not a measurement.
{"formula": "Ba6Ni7F26", "space_group": "Immm", "property": "refractive index and optical absorption", "method": {"name": "r²SCAN+U by independent particles, moved to HSE06's gap, without excitons, local fields, phonons or spin–orbit coupling", "program": "dft", "known_error": "We have no test on magnets, and in our tests on 54 other crystals with direct gaps over 1.2 eV, it missed the refractive index measured below the gap by 3% on average."}, "notes": ["In a magnet one shift for all transitions is crude, and those within an ion's own shell, which colour many such crystals, are missing.", "The onsets share the error of HSE06's gap. In our tests on 44 magnetic insulators of 3d metals, HSE06 missed the measured gap, mostly an edge of absorption, by 0.7 eV on average, and was usually too wide.", "Coordinates of k are in the reciprocal axes of the conventional cell.", "The remaining notes are on the crystal's structure and ground state.", "In our tests on five chlorides and bromides, the gap in r²SCAN with a U was up to 1.5 eV too narrow. We have tested no fluoride, whose gap may be several eV too narrow.", "r²SCAN+U can choose the wrong magnetic order, or give one to a crystal that really has none."], "values": {"refractive_index_at_long_wavelengths": 1.56, "electronic_permittivity": 2.45, "refractive_index_at_589_nm": 1.57, "refractive_index_at_589_nm_by_polarisation": {"along a": 1.58, "along b": 1.57, "along c": 1.57}, "birefringence_at_long_wavelengths": 0.005, "birefringence_at_589_nm": 0.006, "abbe_number": 79, "onset_of_direct_absorption_at_1_per_μm_eV": 6.08, "onset_above_band_gap_eV": 0.17, "onset_of_direct_absorption_at_10_per_μm_eV": 7.05, "direct_absorption_at_589_nm_per_μm": 0, "efficiency_of_an_ideal_solar_cell_0.5_μm_thick_by_direct_absorption_percent": 0.0}, "structure": {"cell": {"a": 5.867, "b": 12.201, "c": 15.056}, "sites": [["Ba", "4i", 0, 0, 0.1463], ["Ba", "8l", 0, 0.2387, 0.3517], ["Ni", "2b", 0, 0.5, 0.5], ["Ni", "4f", 0.2525, 0.5, 0], ["Ni", "4g", 0, 0.2322, 0], ["Ni", "4j", 0.5, 0, 0.274], ["F", "4i", 0, 0, 0.4091], ["F", "4j", 0.5, 0, 0.1317], ["F", "4j", 0.5, 0, 0.4089], ["F", "8l", 0, 0.2204, 0.1289], ["F", "8n", 0.2507, 0.1121, 0], ["F", "8n", 0.2623, 0.3356, 0], ["F", "16o", 0.2351, 0.385, 0.2429]], "relaxed_in": "r²SCAN+U (U = 2.4 eV on Ni)", "starting_structure": "a guess, made by putting other elements into another crystal's structure, and relaxing or resizing it with learned potentials"}, "ground_state": {"method": "r²SCAN+U", "program": "dft", "energy_above_hull_meV_per_atom": 0, "magnetic_order": "ferrimagnetic"}, "notes_on_the_results": {"notes": ["Every transition is moved up by 1.33 eV, which makes the least direct gap 5.96 eV, as in HSE06. The band gap in HSE06 is 5.91 eV, and without a phonon or the flip of a spin nothing is absorbed between the two.", "The transition across r²SCAN+U's least direct gap, at the zone-boundary point k = (0.5, 0, 0.5), is forbidden or nearly so: its Kane energy 2|p|²/m is under 0.01 eV. The first transition at that point whose mean Kane energy is 1 eV or more lies 1.54 eV higher.", "Some polarisation reaches 1 per μm at 6.03 eV, and at 6.54 eV all of them do, a spread of 0.51 eV. By axis, it is first reached at 6.03 eV along a, 6.05 eV along b and 6.54 eV along c. In between, the strongest absorption falls back to 1.7 per μm, at 6.38 eV.", "Up to 13 eV, the mean ε₂, smoothed by 0.1 eV, has peaks of 0.54 at 7.4 eV and 2.4 at 11.5 eV."]}, "run_times": {"this_property": ["HSE06 single point with band energies (39 atoms, 16 k-points, bands at 4 k-points, spin-polarised): 70 s on 32 vCPUs (AMD EPYC).", "r²SCAN+U single point with independent-particle optics (39 atoms, 80 k-points, 20-point k-mesh for the optics, 366 bands, k·p interpolation between the k-points, spin-polarised): 2.5 min on 16 vCPUs (AMD EPYC).", "r²SCAN+U single point with independent-particle optics (39 atoms, 80 k-points, 1 k-point for the optics, 138 empty bands, spin-polarised): 1.8 min on 16 vCPUs (AMD EPYC).", "Together these used 1.8 vCPU-hours."]}}